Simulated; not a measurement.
{"formula": "Ta6Ru5Pd", "space_group": "Immm", "property": "relaxed structure and formation energy", "method": {"name": "r²SCAN", "program": "dft", "known_error": "On alloys and other crystals with few anions or none in our tests, it missed measured formation enthalpies by 0.05 eV per atom and volumes by 1.5% on average. Its competing phases and elements may have used any of our builds. Put on one zero, their energies agreed within 0.13 meV per atom in nine of ten, but about one magnetic run in fifty ended in another state."}, "notes": ["A learned potential took the relaxation's first steps, and DFT finished it. No distortion of lower symmetry was looked for, except any that an order of spins or orbitals brings, so the crystal may be unstable against one.", "The values with spin–orbit coupling rest on a further run, with no atom moved. All the others leave it out.", "The hull is built from a list of measured and predicted phases of these elements, in the same method. Most of those were relaxed by a learned potential and then loosely by DFT, which in a few left the potential's cell as it was.", "In our tests the cohesive energies of 22 transition metals missed by 0.4 eV per atom on average, and a compound carries its elements' errors in proportion.", "The states at the Fermi level are averaged over about 0.1 eV.", "A label such as Ta1 counts that element's sites, in the structure's order.", "The formation energy is relative to bcc Ta, hcp Ru and fcc Pd (ferromagnetic in r²SCAN, unlike the real metal; the moments lower that metal by about 10 meV per Pd atom).", "Our list of phases has no other structure of this formula, so none was compared."], "values": {"formation_energy_eV_per_atom": -0.317, "energy_above_hull_meV_per_atom": 105, "cohesive_energy_eV_per_atom": 7.26, "band_gap_eV": 0.0, "states_at_fermi_level_per_eV_per_atom": 0.81, "unenhanced_sommerfeld_coefficient_mJ_per_K2_per_mol_of_atoms": 1.91, "density_g_per_cm3": 14.86, "volume_Å3_per_atom": 15.81, "magnetic_order": "none", "formation_energy_with_spin_orbit_eV_per_atom": -0.325, "band_gap_with_spin_orbit_eV": 0.0, "states_at_fermi_level_with_spin_orbit_per_eV_per_atom": 0.8, "dimensions_of_bonding": 3, "is_polar": false, "nearest_neighbours_Å": {"Ta–Ru": 2.7, "Ta–Pd": 2.79}, "neighbours": {"Ta1": "6 Ru (2 at 2.70, 2 at 2.72 and 2 at 2.77 Å), 2 Pd at 2.80 Å and 5 Ta (4 at 3.01 and 1 at 3.36 Å)", "Ta2": "7 Ru at 2.71 to 2.81 Å, 1 Pd at 2.79 Å and 5 Ta (2 at 2.98, 2 at 3.01 and 1 at 3.44 Å)", "Ru1": "8 Ta (4 at 2.70 and 4 at 2.75 Å) and 4 Ru at 3.05 Å [distorted cuboctahedron]", "Ru2": "8 Ta (2 at 2.71, 4 at 2.73 and 2 at 2.77 Å) and 4 Ru (2 at 3.03 and 2 at 3.05 Å) [cuboctahedron]", "Ru3": "8 Ta (2 at 2.72, 4 at 2.78 and 2 at 2.81 Å), 2 Pd at 2.92 Å and 2 Ru at 3.03 Å [cuboctahedron]", "Pd": "8 Ta (4 at 2.79 and 4 at 2.80 Å) and 4 Ru at 2.92 Å [cuboctahedron]"}, "lowest_mixture_of_other_formulas": [{"formula": "TaRu", "space_group": "P2/m", "share_of_atoms": 0.792, "formation_energy_eV_per_atom": -0.429, "structure_is_from": "our own calculations"}, {"formula": "TaPd2", "space_group": "Immm", "share_of_atoms": 0.125, "formation_energy_eV_per_atom": -0.456, "structure_is_from": "the Materials Project"}, {"formula": "Ta3Ru", "space_group": "P4/mmm", "share_of_atoms": 0.083, "formation_energy_eV_per_atom": -0.313, "structure_is_from": "Alexandria"}], "energy_above_that_mixture_meV_per_atom": 105}, "structure": {"cell": {"a": 4.236, "b": 7.033, "c": 12.736}, "sites": [["Ta", "4g", 0, 0.2387, 0], ["Ta", "8l", 0, 0.2554, 0.332], ["Ru", "2b", 0, 0.5, 0.5], ["Ru", "4i", 0, 0, 0.1727], ["Ru", "4j", 0.5, 0, 0.3427], ["Pd", "2c", 0.5, 0.5, 0]], "relaxed_in": "r²SCAN", "before_relaxation": {"source": "a calculated one from the Alexandria database", "space_group": "Immm", "cell": {"a": 4.251, "b": 7.109, "c": 12.806}, "sites": [["Ta", "4g", 0, 0.2376, 0], ["Ta", "8l", 0, 0.2564, 0.332], ["Ru", "2b", 0, 0.5, 0.5], ["Ru", "4i", 0, 0, 0.1739], ["Ru", "4j", 0.5, 0, 0.3431], ["Pd", "2c", 0.5, 0.5, 0]]}}, "notes_on_the_results": {"notes": ["No lower state came from starting with parallel or opposed spins."]}, "run_times": {"relaxation_and_ground_state": ["The learned potential PET-MAD, first guess at the structure, which DFT may not use (12 atoms): 18 s on 4 vCPUs (AMD EPYC).", "r²SCAN single point, 17 runs (12 atoms): from 17 s (192 k-points, light settings) to 76 s (192 k-points, spin-polarised, light settings) on 4 vCPUs (Intel Xeon), summing to 13 min.", "r²SCAN single point, 3 runs: from 8 s (12 atoms, 480 k-points) to 15 s (24 atoms, 96 k-points, spin-polarised, light settings) on 16 vCPUs (AMD EPYC), summing to 36 s.", "r²SCAN relaxation, 2 runs (12 atoms): 10 s (480 k-points, 4 steps) and 12 s (225 k-points, 6 steps) on 16 vCPUs.", "r²SCAN single point with band energies (12 atoms, 243 k-points, bands at 193 k-points): 21 s on 16 vCPUs (Intel Xeon).", "r²SCAN single point with density of states (12 atoms, 135 k-points, 1,080-point k-mesh for the density of states): 10 s on 16 vCPUs (AMD EPYC).", "r²SCAN+SOC single point with density of states (12 atoms, 135 k-points, 1,080-point k-mesh for the density of states): 74 s on 16 vCPUs (Intel Xeon).", "Together these used 96 vCPU-minutes."]}}